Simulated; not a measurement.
{"formula": "BaZrO3", "space_group": "I4/mcm", "property": "thermal expansion", "method": {"name": "the quasi-harmonic approximation to first order (Grüneisen's relation), by finite displacements in r²SCAN", "program": "The DFT code for the forces and stresses, with our own scripts for the phonons and their sums", "known_error": "In our test of r²SCAN on 31 insulators without moments, mostly simple and all bonded in three dimensions, which left out unsettled results, the mean coefficient near 300 K was typically 9% from the measured one, and nine in ten were within 20%."}, "notes": ["Wavevectors q are in the reciprocal axes of the conventional cell.", "The remaining notes are on the crystal's structure and ground state.", "The gap in r²SCAN is typically 20 to 30% too narrow, by our tests."], "caution": "Some of these results are doubtful; see the notes after them.", "structure": {"cell": {"a": 5.946, "c": 8.412}, "sites": [["Ba", "4b", 0, 0.5, 0.25], ["Zr", "4c", 0, 0, 0], ["O", "4a", 0, 0, 0.25], ["O", "8h", 0.2429, 0.7429, 0]], "relaxed_in": "r²SCAN", "starting_structure": "a calculated one from the Materials Project"}, "values": {"mean_linear_expansion_at_300_K_1e-6_per_K": null}, "measured": ["The measured heat capacity is 21.4 J/(K·mol of atoms), at 298 K, by adiabatic calorimetry, for the crystal whose published structure has space group Pm-3m (Ahrens and Maier, Thermochimica Acta, 2006).", "The measured mean linear thermal expansion is 7.13 × 10⁻⁶/K, from 295 to 1,150 K, by x-ray diffraction, on a powder, for the crystal whose published structure has space group Pm-3m (Jacob and Waseda, Metallurgical and Materials Transactions B, 1995)."], "ground_state": {"method": "r²SCAN", "program": "dft", "energy_above_hull_meV_per_atom": 0, "magnetic_order": "none"}, "notes_on_the_results": {"notes": ["The expansion isn't settled, since its modes vary too much over the zone: a set of wavevectors and a finer one give mean linear coefficients of 7.2 and 7.3 × 10⁻⁶/K, and differ by up to 2.5 along an axis. The numbers that follow may be far off, and aren't counted as results. The phonons are frozen waves at 2 special wavevectors, in supercells of up to 40 atoms, with the crystal pulled and pushed by up to 0.8%. As a check, a set that samples the zone more coarsely (one special wavevector, in a supercell of 20 atoms) gives a mean coefficient of 7.2 × 10⁻⁶/K and a mean Grüneisen parameter of 1.46, both at 300 K. Along an axis the two sets' coefficients differ by up to 2.5 × 10⁻⁶/K. Both sets were chosen by the learned potential PET-OMat, which gives 8.3 × 10⁻⁶/K for the mean coefficient at 300 K, on a structure that the potential relaxed and DFT didn't.", "At 300 K the mean linear coefficient is 7.3 × 10⁻⁶/K: 9.1 across c and 3.6 along c. The mean coefficient is 4.4 at 100 K, 6.3 at 200 K, 7.8 at 400 K, 8.1 at 500 K, 8.4 at 700 K, 8.5 at 1000 K and 8.6 at 1300 K, and averages 8.2 from 300 to 1000 K. The modes and the stiffness are kept as at 0 K, so above 300 K a real crystal's coefficient usually rises further than these do.", "At 300 K the coefficient is the mean Grüneisen parameter, 1.48, times the heat capacity, 2.32 J/(K cm³), over three times the bulk modulus, 157.4 GPa by Reuss's bound, all at the volume that zero-point motion gives at 0 K. The first two multiply to the thermal pressure coefficient, by which the pressure rises at fixed volume: 3.44 MPa/K. The full quasi-harmonic approximation, which lets the crystal soften as it swells and here, as a simplification, takes each frequency as a straight line in the strain, gives 7.5 × 10⁻⁶/K, and in insulators tends to overshoot.", "The lowest third of the modes, at 107 cm⁻¹ on average and with 57% of their kinetic energy on Ba, have a Grüneisen parameter of 2.20, and add 4.2 × 10⁻⁶/K to the mean coefficient. For the middle third (235 cm⁻¹, 56% on O) those are 0.78 and 1.4, and for the highest (497 cm⁻¹, 94% on O) 1.37 and 1.7. In the coarser set of wavevectors the parameters differ from these by up to 0.28, and the frequencies by up to 6%. Modes with a negative Grüneisen parameter cancel under 1% of what the rest adds. In the coarser set that share is 7%.", "If the cell were held, the thermal pressure would grow by 3.75 across c and 2.75 along c, in MPa/K. The compliances that turn that into strain, at the volume of 0 K, are S₁₁ + S₁₂ = 3.08, S₁₃ = −0.88 and S₃₃ = 3.72 per TPa.", "Zero-point motion changes the static crystal's volume by +0.50%, and warming to 300 K by a further +0.44%, which makes 15.01 Å³ per atom. That takes the bulk modulus from the static crystal's 158.9 GPa to 156.4. The heat capacity at 300 K is 20.9 J/(K·mol of atoms) at constant volume, and 21.1 at constant pressure.", "The calculated modes' frequencies follow, in cm⁻¹ at the volume of 0 K, with each one's Grüneisen parameter under an even pressure in brackets. At q = (1/2, 0, 1/2), which stands for 50.0% of the zone: 2 × 81 (2.86), 2 × 81 (3.52), 2 × 88 (2.56), 2 × 144 (0.95), 2 × 146 (1.59), 2 × 152 (0.15), 2 × 223 (1.39), 2 × 249 (0.77), 2 × 249 (0.84), 2 × 314 (0.18), 2 × 316 (0.42), 2 × 403 (0.31), 2 × 508 (2.62), 2 × 509 (2.59), 2 × 747 (1.51). At q = (1/2, 0, 0), which stands for 50.0% of the zone: 71 (3.36), 73 (2.66), 82 (3.12), 87 (2.77), 91 (3.11), 100 (2.32), 131 (−0.60), 133 (1.30), 146 (1.94), 147 (0.86), 147 (1.03), 185 (2.01), 187 (0.29), 229 (1.43), 232 (1.38), 245 (0.22), 246 (0.92), 277 (0.17), 285 (0.47), 297 (0.98), 329 (0.23), 337 (0.28), 406 (0.36), 410 (0.29), 475 (2.60), 501 (2.74), 514 (2.53), 519 (2.64), 725 (1.57), 763 (1.47).", "In DFT the crystal has no imaginary mode at the wavevectors that were calculated for these numbers, near the volume that zero-point motion gives it. It is stable throughout the zone in the learned potential PET-OMat, on a structure that the potential relaxed and DFT didn't. But in the learned potentials PET-OMAD and PET-MAD, which relax the structure in place of DFT, the crystal gives way to a deformation that keeps its symmetry in PET-OMAD, and has an imaginary mode of 25i cm⁻¹ at rest or under a slight strain in PET-MAD. None of the distortions that DFT tried, which a separate search in learned potentials chose and which were frozen in with nothing relaxed, lowers its energy by as much as 0.3 meV per atom. If it has a very soft mode after all, so few wavevectors miss what that adds. Left out are defects, melting and other changes of phase, and any anharmonicity beyond the modes' shift with strain.", "In its harmonic spectrum, by frozen waves, a mode at Γ or on the zone's boundary is too soft, beside the calculation's noise, to be sure of its frequency or that it's real."]}, "run_times": {"this_property": ["The learned potential PET-OMAD, relaxation and elastic constants (10 atoms): 8 s on 4 vCPUs (AMD EPYC).", "The learned potential PET-MAD, relaxation, and quasi-harmonic phonons in supercells (10-atom unit cell): 1.7 min on 4 vCPUs (AMD EPYC).", "The learned potential PET-OMat, relaxation, and quasi-harmonic phonons in supercells (10-atom unit cell): 47 s on 4 vCPUs (AMD EPYC).", "The learned potential PET-MAD, search for soft phonons and shears in small supercells, with nothing relaxed (10-atom unit cell, 4 irreducible q-points): 24 s on 4 vCPUs (AMD EPYC).", "The learned potential PET-OMat, search for soft phonons and shears in small supercells, with nothing relaxed (10-atom unit cell, 4 irreducible q-points): 16 s on 4 vCPUs (AMD EPYC).", "r²SCAN single point, 72 runs: from 6 s (10 atoms, 144 k-points) to 38 s (20 atoms, 32 k-points) on 4 vCPUs, summing to 30 min.", "r²SCAN single point, 22 runs: from 9 s to 25 s (both of those: 40 atoms, 16 k-points) on 16 vCPUs, summing to 6.2 min.", "Together these used 3.9 vCPU-hours."]}}